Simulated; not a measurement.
{"film": "amorphous In–Ga–Zn oxide (In:Ga:Zn = 5:1:3)", "defect": "an oxygen vacancy", "method": "Plane-wave PAW DFT in VASP 6.6.1, with the potentials In_d, Ga_d_GW, Zn, O and H, at 450 eV, in a periodic amorphous cell of about 72 metal atoms, made self-consistent at the one k-point (¼, ¼, ¼). Each run begins with a rough one in PBEsol, which in a charged cell gives a BRMIX warning, as it starts from neutral atoms. Every run is a single point at a structure that r²SCAN relaxed in our DFT code, in a cell that a learned potential had quenched. A defect's structure is a minimum from a search about one site. It needn't be the lowest there, nor its charge the stable one. The cell has one defect for about 100 O, and a uniform background cancels any charge. Its O are matched to the perfect film's by the least movement, which also names any vacant site, and a distance from the defect is from the nearest of that site and its H. r²SCAN and LAK are meta-GGAs, and HSE06 is a screened hybrid. A quadrupole coupling, as NMR sees it, is C_Q = eQV_zz/h, where V_zz is the largest principal value in size of the electric field gradient at the nucleus, with the atoms at rest and no spin. η is that tensor's asymmetry, from 0 to 1, and near 1 the sign of C_Q means little. Q is 2.85783 for ²H, −25.58 for ¹⁷O, 772 for ¹¹⁵In, 107 for ⁷¹Ga and 122 for ⁶⁷Zn, in mb (Pyykkö, Mol. Phys. 116, 1328, 2018), the last good to 8%. The cores are frozen, so their polarisation is left out. The atoms described are any H, any hydroxyl's O, the nearest metal to any H on metal and, where electrons are trapped, the nearby metal or pair of metals whose spheres gain most s electrons in r²SCAN. Beside an H, those must also match the metals that hold the electrons in our DFT code. If that leaves no O or no metal, the most changed one is added, which is that within 4 Å whose 1s level the defect moves most, up or down. In, Ga and Zn count as bonded to O within 2.65, 2.35 and 2.5 Å, and to H within 2.45, 2.2 and 2.25, and H to O within 1.3.", "film's_making": "The film is modelled by 6 cubic, periodic and stoichiometric cells of 168 atoms, with no surface and no hydrogen of their own. A learned potential cooled each from a melt, at 10 K/ps from 1,900 to 700 K, at no pressure. 2 more of this film's cells were dropped for beginning to crystallise. r²SCAN relaxed the cells to zero pressure, though a cube keeps a shear stress of about 1 GPa, and aged them: it put a vacancy (neutral, and +2) or a proton at each O, or a hydride beside each metal atom, relaxed, undid that and relaxed again, and kept any form that was over 0.04 eV lower with no O–O or metal–metal bond. A wider search can still find lower ones. A sputtered or ALD film isn't made so, and its structure may differ.", "known_errors": "Against PySCF's r²SCAN with all electrons in 11 small molecules, the gradients at In, Ga and Zn were on average 10 to 12% too small with the usual potentials, and 2 to 4% with semicore ones, which free the next s and p shells. With either they were about 4% too small at O, and 3% too large at H. In four cells of amorphous InGaZnO₄, semicore potentials raised In's by 10%, Ga's by 9% and Zn's by 4%. No value here is corrected for that. In five defects' cells with the usual potentials, a cutoff of 600 eV or four k-points moved an element's in r²SCAN by under 1% on average. No larger cell was tried, and no second code has repeated a film.", "lab_check": "Against seven measured couplings of Zn, Ga and O in crystalline oxides and hydroxides, r²SCAN's median miss was 20%, which misses our bar of 15%, LAK's 20% and HSE06's 18%. r²SCAN's were 20 to 26% too small at three Ga, 43% at the one Zn, and up to 17% too large at three O. With semicore potentials, which we tried afterwards, its median miss was 18%. We found none at In or H, or in a film.", "series": "Quadrupole couplings: oxygen vacancies in amorphous In–Ga–Zn oxide (In:Ga:Zn = 5:1:3)", "cell": {"name": "cell 2, site 151", "atoms_with_no_defect": "In40 Ga8 Zn24 O96", "side_Å": 12.97, "film's_density_g/cm³": 6.31}, "charge": "+2", "metals_about_the_vacant_site_in_the_perfect_film": "GaZn2", "atoms_within_4_Å_of_the_defect_or_described_below,_by_their_numbers_in_this_cell,_xyz_in_Å": "the vacant site: 0.00 0.00 0.00; Zn 67: -1.41 0.15 1.93; Zn 64: 1.24 2.11 -0.67; O 81: -1.94 1.10 -1.43; Ga 43: 0.82 -2.44 -0.72; O 162: 1.42 -2.14 1.01; O 83: -0.86 -2.30 -1.40; In 8: -2.43 -0.89 -1.41; O 101: -0.86 -1.46 2.63; O 122: 1.78 2.46 1.08; O 93: 2.05 -1.74 -1.91; Ga 42: 2.69 -1.01 1.76; O 104: 2.52 1.31 -1.84; O 109: -2.76 1.33 1.57; Zn 51: 0.77 2.08 2.67; Ga 44: 1.98 -0.23 -2.86; O 153: 0.39 0.38 -3.46; O 157: 1.83 0.04 3.00; O 136: 0.07 3.08 -1.73; O 133: -3.37 -1.46 0.57; O 145: -0.79 1.26 3.52; In 29: -0.99 1.94 -3.15; In 36: -2.95 2.53 -0.18; O 73: 3.86 -0.34 0.49; Zn 49: 0.28 -3.10 2.47", "nuclei": [{"nucleus": "¹⁷O of atom 101", "is": "the most changed O within 4 Å", "neighbours_(and_how_many_O_each_metal_has)": "Zn at 1.84 Å (3 O), Zn at 2.01 Å (5 O), In at 2.18 Å (6 O), In at 2.22 Å (6 O)", "from_the_defect_Å": 3.13, "in_the_perfect_film": "Zn at 1.96 Å (4 O), Zn at 2.02 Å (5 O), In at 2.13 Å (6 O), In at 2.16 Å (6 O)", "moved_from_there_Å": 0.06, "in_the_perfect_film_in_r²SCAN": {"C_Q_MHz": 2.5, "η": 0.63}, "C_Q_MHz": {"r²SCAN": 3.3, "LAK": 3.07, "HSE06": 3.43}, "η": {"r²SCAN": 0.89, "LAK": 0.97, "HSE06": 0.8}}, {"nucleus": "⁶⁷Zn of atom 67", "is": "the most changed metal within 4 Å", "neighbours": "O at 1.83, 1.84 and 2.04 Å; nearest metal In at 2.90 Å", "from_the_defect_Å": 2.4, "in_the_perfect_film": "O at 1.93, 1.95, 1.96 and 2.11 Å; nearest metal Zn at 2.92 Å", "moved_from_there_Å": 0.5, "in_the_perfect_film_in_r²SCAN": {"C_Q_MHz": 29.5, "η": 0.4}, "C_Q_MHz": {"r²SCAN": 46.1, "LAK": 46.3, "HSE06": -48.9}, "η": {"r²SCAN": 1.0, "LAK": 0.98, "HSE06": 0.94}}], "other_atoms_within_4_Å": {"columns": "the atom (and its neighbours), its distance from the defect in Å, C_Q in MHz in the perfect film in r²SCAN, the same here in r²SCAN, LAK and HSE06, and η here in r²SCAN", "rows": ["Zn 64 (3 O, was 4 O) 2.54 17.9 57.5 58.3 58.1 0.26", "O 81 (In3) 2.65 6.34 5.13 4.66 5.47 0.66", "Ga 43 (4 O) 2.67 16.6 13.7 13.6 14.2 0.83", "O 162 (InGa2Zn) 2.76 3.06 3.34 3.19 -3.42 0.97", "O 83 (In2Ga) 2.83 4.37 5.44 5.06 5.70 0.47", "In 8 (5 O) 2.95 279 257 255 271 0.47", "O 122 (GaZn2) 3.22 5.11 5.51 5.20 5.65 0.22", "O 93 (Ga2Zn) 3.30 5.73 5.32 5.03 5.49 0.80", "Ga 42 (4 O) 3.37 -12.0 14.4 14.5 15.0 1.00", "O 104 (GaZn3) 3.39 -1.59 -1.82 -1.69 -1.93 0.99", "O 109 (In3Zn) 3.44 2.25 2.41 2.37 2.42 0.72", "Zn 51 (4 O) 3.47 40.6 32.5 33.3 33.5 0.61", "Ga 44 (4 O) 3.49 16.8 24.8 25.0 25.6 0.75", "O 153 (In2Ga) 3.50 -4.55 -4.58 -4.31 -4.77 0.97", "O 157 (InGaZn2) 3.51 -4.43 -4.02 -3.85 -4.19 0.47", "O 136 (In2Zn, was In2Zn2) 3.53 1.83 3.93 3.64 4.16 0.33", "O 133 (In4) 3.72 -1.59 -1.68 -1.59 -1.79 0.86", "O 145 (In2Zn2) 3.82 -3.56 -3.25 -3.15 -3.30 0.95", "In 29 (5 O) 3.83 -177 -235 -233 -250 0.91", "In 36 (6 O) 3.89 124 -132 -130 -139 0.92", "O 73 (Ga2Zn2) 3.91 3.23 3.41 3.24 3.50 0.75", "Zn 49 (5 O) 3.97 19.0 20.3 20.9 20.6 0.69"]}, "run_times": ["r²SCAN ground state, with core levels and field gradients, in VASP, 2 runs (167 to 168 atoms): 593 to 860 s each on 16 vCPUs (AMD EPYC, Intel Xeon).", "LAK ground state, with core levels and field gradients, in VASP (167 atoms): 737 s on 16 vCPUs (AMD EPYC).", "HSE06 ground state, with core levels and field gradients, in VASP (167 atoms): 2,675 s on 16 vCPUs (Intel Xeon)."]}